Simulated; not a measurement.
{"reaction": "Mo(NtBu)2H(StBu) → Mo(NtBu)2 + tBuSH", "what": "Reductive elimination of H–StBu from (tert-butanethiolato)bis(tert-butylimido)hydridomolybdenum, in the gas", "ligands": {"NtBu": "tert-butylimido", "StBu": "tert-butanethiolato"}, "about": "Each species is calculated as one uncharged molecule in vacuum, in its lowest form found, whatever its form in a real solid, liquid or vapour. Molecules are chosen to fill series, and some have never been made.", "method": {"program": "The DFT code, in Gaussian basis sets, with all electrons and scalar relativity (X2C).", "structures": "Shapes, conformers and spins were searched with the learned potential OrbMol-v2. The lowest few of each spin were then relaxed in PBE0-D3(BJ), which also gave the harmonic vibrations. That used x2c-TZVPPall on C and H, and the energies' basis on other atoms.", "energies": "Single points on those structures, each with a search for lower electronic states, in x2c-TZVPPall (quadruple zeta from K on) with added diffuse functions, and with no counterpoise correction. Open shells are unrestricted, and so is a singlet where that lowers it. Each species has the spin that is lowest in ωB97M-V, which is the main method. ωB97M(2) is a double hybrid. Its second-order term can fail badly for a partly filled d shell, above all in the first row.", "thermal_terms": "An ideal gas at 1 bar, of rigid rotors with PBE0-D3(BJ)'s unscaled harmonic vibrations. The entropy of modes under about 100 cm⁻¹ is damped by Grimme's formula. Only one conformer counts, so entropies and free energies of floppy molecules are rough. All the methods share these terms, and the spin–orbit shift.", "charges_and_bond_orders": "Intrinsic charges and spin populations come from the DFT code's own form of intrinsic atomic orbitals, and bond orders are Wiberg–Mayer indices in similar orbitals.", "spin_orbit_coupling": "Its shift is that of self-consistent two-component PBE0, in a triple-zeta basis with spin–orbit core potentials on heavy atoms. A light degenerate radical has its first-order lowering instead, and a free F, Cl or Br atom has its hydride's shift plus that lowering (an atom's from the DFT code's built-in PBE atom)."}, "check_against_measurements": "This reaction counts as unchecked, as the check had too few cases like it. On 16 measured enthalpies of reductive elimination (of H2, CH4, SiH4 or a halogen, mostly from groups 13 and 14), ωB97M-V is off by a mean of 11 kJ/mol (3.7%), and passes the marks that were set beforehand.", "check_of_the_search": "Of 139 random reactions that were searched again, with 2.5 times the effort and other random starts, 0 of 263 species and 2 of 32 saddles came out over 4 kJ/mol lower. The largest fall in a barrier was 41 kJ/mol (13%). The reaction enthalpies moved by a mean of 0.1 kJ/mol (0.04%). That leaves out 1 whose repeat hadn't ended.", "doubts": ["Some of these results are doubtful; see the notes after them."], "products_less_reactants": {"enthalpy_at_298_K_kJ_per_mol": {"ωB97M-V": 286.6, "PBE0-D3(BJ)": 293.1, "r²SCAN-D4": 300.8, "ωB97M(2)": 307.4}, "agreement": "The 4 values agree on its sign. They span 21 kJ/mol, or 7% of ωB97M-V's.", "no_value": {"CCSD(T)": "A run failed, or lacked memory."}, "its_parts_kJ_per_mol": {"ωB97M-V electronic energy": 289.9, "spin–orbit shift": -0.4, "PBE0-D3(BJ) zero-point energy": -2.7, "heating to 298 K": -0.2}, "PBE0-D3(BJ)_entropy_at_298_K_J_per_mol_K": 198, "ωB97M-V_Gibbs_energy_at_1_bar_kJ_per_mol": {"298 K": 228, "500 K": 184, "700 K": 142}, "D3(BJ)_dispersion's_part_of_PBE0's_value_kJ_per_mol": 27.8}, "barrier": {"path": "One step, in the reactant's spin, in which a hydrogen moves from the centre to the ligand, which leaves. No other mechanism was searched, and one may be faster. No saddle in the product's spin was searched, nor the crossing to it, so the real rate may be higher or lower by powers of ten.", "search": "It's the lowest found in 48 tries with the learned potential OrbMol-v2, refined in PBE0-D3(BJ). It was followed downhill to both sides in PBE0-D3(BJ) too.", "check_against_measurements": "This reaction counts as unchecked, as the check had too few cases like it. A check on 9 measured activation energies (of β-hydride elimination from alkyls of B, Al and Ga, and of the decay of SiH4, Si2H6 and GeH4) missed its marks, as only 5 gave a saddle in PBE0. With ωB97M-V added for such saddles, 9 of the same cases give one, and ωB97M-V is off by a mean of 10 kJ/mol (6.3%), and most on Si2H6, whose saddle lies under its products. Its changes between like molecules are 83% off, and too few are clear for a verdict.", "notes": ["The saddle is a singlet, and leads to products of that spin or to their complex. Reaching the triplet product needs a change of spin, and a saddle in that spin may lie lower.", "In enthalpy the saddle lies below the separate products, so parting those takes more than this barrier."], "from_the_separate_reactants_to_the_saddle_without_tunnelling": {"enthalpy_at_298_K_kJ_per_mol": {"ωB97M-V": 189.5, "PBE0-D3(BJ)": 196.6, "r²SCAN-D4": 203.5, "ωB97M(2)": 200.6}, "agreement": "The 4 values agree on its sign. They span 14 kJ/mol, or 7% of ωB97M-V's.", "no_value": {"CCSD(T)": "A run failed, or lacked memory."}, "its_parts_kJ_per_mol": {"ωB97M-V electronic energy": 193.1, "spin–orbit shift": -0.7, "PBE0-D3(BJ) zero-point energy": -3.8, "heating to 298 K": 0.9}, "PBE0-D3(BJ)_entropy_at_298_K_J_per_mol_K": 18, "ωB97M-V_Gibbs_energy_at_1_bar_kJ_per_mol": {"298 K": 184, "500 K": 182, "700 K": 180}, "D3(BJ)_dispersion's_part_of_PBE0's_value_kJ_per_mol": 4.9}, "saddle_in_PBE0-D3(BJ)": {"imaginary_wavenumber_cm⁻¹": 479, "breaking": [{"bond": "Mo–H", "length_Å": 2.4, "order": 0.12}, {"bond": "Mo–S", "length_Å": 2.546, "order": 0.43}], "forming": [{"bond": "S–H", "length_Å": 1.387, "order": 0.84}], "moving_hydrogen's_intrinsic_charge_e": 0.1, "centre's_intrinsic_charge_e": 0.68, "atoms_Å": "Mo 0.000 0.000 0.000; C 3.203 -2.063 0.583; C 2.309 -2.019 -0.655; C 3.037 -1.329 -1.806; C 1.904 -3.435 -1.063; N 1.124 -1.279 -0.336; H 4.116 -2.627 0.377; H 2.677 -2.538 1.413; H 3.473 -1.051 0.887; H 3.938 -1.884 -2.081; H 3.323 -0.317 -1.516; H 2.385 -1.261 -2.678; H 1.252 -3.404 -1.937; H 1.366 -3.923 -0.250; H 2.785 -4.033 -1.307; C 2.863 2.413 0.572; C 1.549 2.732 -0.138; C 0.881 3.941 0.518; C 1.805 3.011 -1.617; N 0.669 1.607 -0.029; H 3.549 3.262 0.519; H 2.677 2.175 1.620; H 3.339 1.548 0.108; H 0.674 3.733 1.569; H -0.062 4.170 0.019; H 1.526 4.821 0.459; H 2.260 2.139 -2.090; H 0.866 3.222 -2.131; H 2.471 3.868 -1.739; H -2.138 -0.394 -1.017; C -2.771 1.805 1.790; C -3.289 1.198 0.496; C -2.936 2.072 -0.693; C -4.786 0.943 0.567; S -2.479 -0.478 0.325; H -1.700 2.003 1.728; H -2.956 1.151 2.644; H -3.290 2.750 1.969; H -3.303 1.645 -1.628; H -3.408 3.048 -0.558; H -1.857 2.220 -0.773; H -5.041 0.292 1.405; H -5.155 0.484 -0.351; H -5.305 1.895 0.706"}}, "rates": {"method": "Transition-state theory for this one path, with no tunnelling or recrossing. It's capped where the step or its reverse would outrun the collisions of hard spheres 5 Å across. No saddle in the product's spin was searched, nor the crossing to it, so the real rate may be higher or lower by powers of ten. It's the forward rate alone, in the high-pressure limit, so a small molecule at a reactor's pressure can be far slower, and a surface far faster. The rates aren't checked against measurements, and an error of 10 kJ/mol changes one 8-fold at 300 °C. The methods share their entropies, whose error can be tenfold too, and isn't in the spread.", "200 °C": {"log10_of_the_rate_per_s": {"ωB97M-V": -11.3, "PBE0-D3(BJ)": -12.0, "r²SCAN-D4": -12.9, "ωB97M(2)": -13.6}, "spread_across_methods_in_powers_of_ten": 2.3, "in_ωB97M-V": {"set_by": "the products' parting", "ΔH_kJ_per_mol": 284, "log10_of_the_prefactor_of_exp(−ΔH/RT)_per_s": 20.1}}, "300 °C": {"log10_of_the_rate_per_s": {"ωB97M-V": -5.7, "PBE0-D3(BJ)": -6.3, "r²SCAN-D4": -7.0, "ωB97M(2)": -7.6}, "spread_across_methods_in_powers_of_ten": 1.9, "in_ωB97M-V": {"set_by": "the products' parting", "ΔH_kJ_per_mol": 283, "log10_of_the_prefactor_of_exp(−ΔH/RT)_per_s": 20.0}}, "400 °C": {"log10_of_the_rate_per_s": {"ωB97M-V": -1.8, "PBE0-D3(BJ)": -2.3, "r²SCAN-D4": -2.9, "ωB97M(2)": -3.5}, "spread_across_methods_in_powers_of_ten": 1.6, "in_ωB97M-V": {"set_by": "the products' parting", "ΔH_kJ_per_mol": 281, "log10_of_the_prefactor_of_exp(−ΔH/RT)_per_s": 20.0}}}, "species": [{"species": "Mo(NtBu)2H(StBu)", "name": "(tert-butanethiolato)bis(tert-butylimido)hydridomolybdenum", "formula": "C12H28MoN2S", "spin": "singlet", "starts_relaxed": {"by the learned potential": 48, "by DFT, until clearly higher": 2}, "in_PBE0-D3(BJ)": {"bonds_to_the_centre": [{"ligand": "NtBu", "count": 2, "distances_Å": {"Mo–N": 1.721}, "bond_order": 1.92, "relaxed_force_constant_N_per_m": 690, "ligand's_intrinsic_charge_e": -0.27}, {"ligand": "H", "count": 1, "distances_Å": {"Mo–H": 1.713}, "bond_order": 0.78, "relaxed_force_constant_N_per_m": 203, "ligand's_intrinsic_charge_e": -0.24}, {"ligand": "StBu", "count": 1, "distances_Å": {"Mo–S": 2.327}, "bond_order": 0.92, "relaxed_force_constant_N_per_m": 209, "ligand's_intrinsic_charge_e": -0.27}], "angles_degrees": {"H–Mo–N": [101], "H–Mo–S": [117], "N–Mo–N": [114], "N–Mo–S": [108, 115]}, "centre's_charge_e": {"intrinsic": 1.11, "Bader": 2.0}, "dipole_moment_D": 2.43, "highest_filled_level_eV": -6.73, "orbital_gap_eV": 5.0, "zero_point_energy_kJ_per_mol": 1009.1, "entropy_at_298_K_J_per_mol_K": 647, "strongest_harmonic_infrared_bands_[cm⁻¹,km/mol]": [[1270, 302], [1324, 136], [1894, 140], [3047, 129], [3139, 172]], "atoms_Å": "Mo 0.000 0.000 0.000; C 3.153 -2.125 -0.681; C 2.237 -2.106 0.541; C 1.771 -3.521 0.879; C 2.954 -1.486 1.737; N 1.075 -1.326 0.224; H 4.037 -2.733 -0.478; H 3.473 -1.113 -0.934; H 2.631 -2.543 -1.542; H 2.627 -4.155 1.115; H 1.236 -3.956 0.034; H 1.099 -3.504 1.738; H 2.281 -1.420 2.592; H 3.305 -0.483 1.494; H 3.816 -2.096 2.016; C 2.993 2.260 -0.320; C 1.739 2.544 0.504; C 2.065 2.511 1.996; C 1.155 3.903 0.123; N 0.750 1.542 0.220; H 3.749 3.028 -0.141; H 3.412 1.290 -0.053; H 2.752 2.247 -1.383; H 2.454 1.534 2.282; H 1.172 2.710 2.590; H 2.814 3.269 2.233; H 0.896 3.922 -0.936; H 0.252 4.106 0.701; H 1.878 4.697 0.319; H -0.225 -0.029 -1.698; C -2.893 1.939 0.132; C -2.795 1.234 1.476; C -4.184 0.856 1.975; C -2.086 2.113 2.492; S -1.885 -0.376 1.312; H -3.361 1.299 -0.616; H -1.907 2.237 -0.231; H -3.497 2.846 0.236; H -4.131 0.339 2.934; H -4.782 1.762 2.106; H -4.695 0.207 1.263; H -1.085 2.368 2.143; H -1.999 1.610 3.456; H -2.650 3.039 2.635"}}, {"species": "Mo(NtBu)2", "name": "bis(tert-butylimido)molybdenum", "formula": "C8H18MoN2", "spin": "triplet", "⟨S²⟩_in_ωB97M-V": 2.02, "spins_tried": ["singlet", "triplet"], "electronic_energies_of_other_low_spins_over_this_one_kJ_per_mol": {"broken-symmetry singlet (a mixture of spins, with ⟨S²⟩ = 0.65 in ωB97M-V)": {"ωB97M-V": 2.6, "PBE0-D3(BJ)": 8.0, "r²SCAN-D4": 5.5, "ωB97M(2)": -4.3}}, "starts_relaxed": {"by the learned potential": 66, "by DFT, until clearly higher": 3}, "in_PBE0-D3(BJ)": {"bonds_to_the_centre": [{"ligand": "NtBu", "count": 2, "distances_Å": {"Mo–N": 1.739}, "bond_order": 1.95, "relaxed_force_constant_N_per_m": 633, "ligand's_intrinsic_charge_e": -0.41}], "angles_degrees": {"N–Mo–N": [117]}, "centre's_charge_e": {"intrinsic": 0.82, "Bader": 1.39}, "centre's_intrinsic_spin_population": 2.05, "dipole_moment_D": 0.33, "highest_filled_level_eV": -4.82, "orbital_gap_eV": 2.65, "zero_point_energy_kJ_per_mol": 662.9, "entropy_at_298_K_J_per_mol_K": 509, "strongest_harmonic_infrared_bands_[cm⁻¹,km/mol]": [[1243, 116], [1258, 246], [3049, 162], [3131, 148], [3137, 114]], "atoms_Å": "Mo 0.000 0.000 0.000; C 0.943 1.638 -3.330; C 1.866 0.976 -2.308; C 2.768 -0.044 -3.002; C 2.717 2.031 -1.604; N 1.074 0.275 -1.340; H 0.328 0.887 -3.827; H 1.525 2.171 -4.085; H 0.279 2.349 -2.835; H 3.386 0.446 -3.758; H 2.167 -0.813 -3.489; H 3.424 -0.528 -2.276; H 3.354 1.564 -0.852; H 2.078 2.761 -1.105; H 3.349 2.557 -2.323; C 0.507 3.305 1.867; C -0.762 2.785 1.193; C -1.941 2.870 2.162; C -1.061 3.598 -0.065; N -0.580 1.407 0.842; H 0.727 2.720 2.761; H 1.357 3.223 1.189; H 0.389 4.352 2.154; H -2.111 3.905 2.466; H -1.743 2.274 3.054; H -2.849 2.492 1.689; H -0.223 3.540 -0.761; H -1.231 4.647 0.186; H -1.949 3.209 -0.566"}}, {"species": "tBuSH", "name": "tert-butanethiol", "formula": "C4H10S", "smiles": "CC(C)(C)S", "spin": "singlet"}], "notes_on_the_results": {"doubts": ["The methods disagree on the spin of Mo(NtBu)2: the broken-symmetry singlet (a mixture of spins, with ⟨S²⟩ = 0.65 in ωB97M-V) is lower in ωB97M(2). Every value is for the triplet.", "In ωB97M-V, the saddle is a mixture of spins (⟨S²⟩ is 0.36, against 0.00 for a pure singlet), and its energy isn't corrected for that.", "The DFT code warned of the saddle in r²SCAN-D4 (changed spin), so that method's value is less sure."]}, "run_times": ["search over shapes, conformers and spins, with the learned potential OrbMol-v2, 3 runs (15 to 44 atoms): 26 to 693 s each on 4 vCPUs (AMD EPYC).", "PBE0-D3(BJ) relaxations and vibrations, in the DFT code, 2 runs (29 to 44 atoms): 647 to 897 s each on 16 vCPUs (AMD EPYC).", "single points in four functionals, with PBE0's charges and bond orders, in the DFT code, 4 runs (29 to 44 atoms): 303 to 852 s each on 16 vCPUs (AMD EPYC).", "PBE0-D3(BJ) relaxations and vibrations, in the DFT code (15 atoms): 80 s on 4 vCPUs (AMD EPYC).", "single points in four functionals, with PBE0's charges and bond orders, in the DFT code (15 atoms): 60 s on 4 vCPUs (AMD EPYC).", "PBE0 single points without and with spin–orbit coupling, in the DFT code, 2 runs (44 atoms): 38 to 619 s each on 16 vCPUs (AMD EPYC).", "CCSD(T), not tried on CPUs once it had given no value on a GPU: 2 s on 4 vCPUs (AMD EPYC).", "PBE0 single points without and with spin–orbit coupling, in the DFT code (29 atoms): 266 s on 8 vCPUs (AMD EPYC).", "CCSD(T) in a triple-zeta basis, and MP2 in a quadruple-zeta one, in the DFT code, 2 runs (29 to 44 atoms): 321 to 396 s each on one H200.", "PBE0 single points without and with spin–orbit coupling, in the DFT code (15 atoms): 8 s on 4 vCPUs (AMD EPYC).", "CCSD(T) in a triple-zeta basis, and MP2 in a quadruple-zeta one, in the DFT code (15 atoms): 43 s on 16 vCPUs (AMD EPYC).", "search for the saddle point, with the learned potential OrbMol-v2 (44 atoms): 2,055 s on 4 vCPUs (AMD EPYC).", "PBE0-D3(BJ) saddle search and vibrations, in the DFT code (44 atoms): 8,959 s on 16 vCPUs (AMD EPYC)."]}